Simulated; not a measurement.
{"formula": "C5H5N9", "space_group": "P-1", "property": "spin–orbit splittings at the band edges", "method": {"name": "r²SCAN with spin–orbit coupling", "program": "dft", "known_error": "In our tests on 11 semiconductors with no atom heavier than tellurium, r²SCAN's split-off energies were typically 5% under the measured ones (in Carrier and Wei, arXiv:cond-mat/0403409), while its gaps are usually too narrow, and its spin splittings have had only one test against measurement (Sakano et al., arXiv:1205.3005)."}, "notes": ["The bands, and so the gap, were made self-consistent with spin–orbit coupling, with no atom moved.", "The crystal has an inversion, which with time reversal keeps every level twofold, so no band's spins are split.", "Coordinates of k are in the reciprocal axes of the conventional cell.", "The remaining notes are on the crystal's structure and ground state.", "In a crystal of molecules, the gap in r²SCAN+rVV10 was typically 35 to 45% narrower than by G₀W₀ in our tests."], "caution": "The crystal's structure or ground state is in some doubt; see the notes after the results.", "structure": {"cell": {"a": 6.595, "b": 7.497, "c": 9.767, "alpha": 74.92, "beta": 117.09, "gamma": 119.49}, "sites": [["C", "2i", 0.0177, 0.0935, 0.1768], ["C", "2i", 0.0748, 0.7584, 0.8547], ["C", "2i", 0.2781, 0.1597, 0.262], ["C", "2i", 0.392, 0.0147, 0.2992], ["C", "2i", 0.4205, 0.3633, 0.3098], ["H", "2i", 0.0801, 0.2012, 0.8565], ["H", "2i", 0.3306, 0.1314, 0.9361], ["H", "2i", 0.3097, 0.8807, 0.3679], ["H", "2i", 0.3548, 0.9566, 0.1944], ["H", "2i", 0.4044, 0.9128, 0.6374], ["N", "2i", 0.0395, 0.4558, 0.8435], ["N", "2i", 0.0704, 0.2334, 0.519], ["N", "2i", 0.0895, 0.431, 0.2005], ["N", "2i", 0.1429, 0.0943, 0.8753], ["N", "2i", 0.2006, 0.3927, 0.5633], ["N", "2i", 0.2732, 0.5755, 0.9233], ["N", "2i", 0.3033, 0.7617, 0.9333], ["N", "2i", 0.3189, 0.5716, 0.6034], ["N", "2i", 0.3364, 0.5029, 0.2835]], "relaxed_in": "r²SCAN+rVV10", "starting_structure": "a measured one from the Crystallography Open Database"}, "values": {"r²SCAN_gap_without_the_coupling_eV": 3.01, "r²SCAN_gap_with_the_coupling_eV": 3.01, "valence_top_at": "near k = (−0.02, 0.23, 0.15)", "conduction_bottom_at": "near k = (−0.04, 0.02, 0.17)", "valence_spin_splitting_meV": 0, "valence_spin_splitting_coefficient_α_eV_Å": 0, "conduction_spin_splitting_meV": 0, "conduction_spin_splitting_coefficient_α_eV_Å": 0}, "ground_state": {"method": "r²SCAN+rVV10", "program": "dft", "energy_above_hull_meV_per_atom": 358, "magnetic_order": "none"}, "notes_on_the_results": {"notes": ["Without the coupling, neither edge is a threefold level that lies clear of the other bands, so no split-off energy is given.", "The remaining notes are on the crystal's structure and ground state.", "The crystal's relaxation moved far from the starting structure.", "Its volume ends 7% smaller and its cell's a ends 15% longer than in the measured structure from which it began. The calculation leaves out thermal and zero-point expansion."]}, "run_times": {"this_property": ["r²SCAN single point, 2 runs (38 atoms): 11 s (36 k-points) and 16 s (120 k-points) on 16 vCPUs (Intel Xeon).", "r²SCAN single point with band energies, 3 runs (38 atoms, 36 k-points): from 4 s (bands at 15 k-points) to 17 s (bands at 117 k-points) on 16 vCPUs, summing to 34 s.", "r²SCAN+SOC single point with band energies (38 atoms, 36 k-points, with a search for the band edges over many further k-points): 29 s on 16 vCPUs (Intel Xeon).", "Together these used 24 vCPU-minutes."]}}